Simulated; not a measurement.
{"formula": "Y6AuZn5", "space_group": "Cmmm", "property": "relaxed structure and formation energy", "method": {"name": "r²SCAN", "program": "dft", "known_error": "On alloys and other crystals with few anions or none in our tests, it missed measured formation enthalpies by 0.05 eV per atom and volumes by 1.5% on average. Its competing phases and elements may have used any of our builds. Put on one zero, their energies agreed within 0.13 meV per atom in nine of ten, but about one magnetic run in fifty ended in another state."}, "notes": ["A learned potential took the relaxation's first steps, and DFT finished it. No distortion of lower symmetry was looked for, except any that an order of spins or orbitals brings, so the crystal may be unstable against one.", "The values with spin–orbit coupling rest on a further run, with no atom moved. All the others leave it out.", "The hull is built from a list of measured and predicted phases of these elements, in the same method. Most of those were relaxed by a learned potential and then loosely by DFT, which in a few left the potential's cell as it was.", "In our tests the cohesive energies of 22 transition metals missed by 0.4 eV per atom on average, and a compound carries its elements' errors in proportion.", "The states at the Fermi level are averaged over about 0.1 eV.", "A label such as Y1 counts that element's sites, in the structure's order.", "The formation energy is relative to hcp Y (ferromagnetic in r²SCAN, unlike the real metal; the moments lower that metal by about 40 meV per Y atom), fcc Au and hcp Zn.", "Our list of phases has no other structure of this formula, so none was compared."], "values": {"formation_energy_eV_per_atom": -0.477, "energy_above_hull_meV_per_atom": 6, "cohesive_energy_eV_per_atom": 3.44, "band_gap_eV": 0.0, "states_at_fermi_level_per_eV_per_atom": 0.76, "unenhanced_sommerfeld_coefficient_mJ_per_K2_per_mol_of_atoms": 1.78, "density_g_per_cm3": 6.45, "volume_Å3_per_atom": 22.69, "magnetic_order": "none", "formation_energy_with_spin_orbit_eV_per_atom": -0.484, "band_gap_with_spin_orbit_eV": 0.0, "states_at_fermi_level_with_spin_orbit_per_eV_per_atom": 0.74, "dimensions_of_bonding": 3, "is_polar": false, "nearest_neighbours_Å": {"Y–Zn": 3.03, "Y–Au": 3.09}, "neighbours": {"Y1": "2 Au at 3.09 Å, 6 Zn (2 at 3.09, 2 at 3.11 and 2 at 3.16 Å) and 6 Y (1 at 3.55 and 5 at 3.57 Å)", "Y2": "7 Zn at 3.03 to 3.09 Å, 1 Au at 3.09 Å and 6 Y (1 at 3.55, 3 at 3.57 and 2 at 3.58 Å)", "Au": "8 Y at 3.09 Å [cube]", "Zn1": "8 Y (4 at 3.08 and 4 at 3.09 Å) [cube]", "Zn2": "8 Y (2 at 3.03, 4 at 3.09 and 2 at 3.16 Å)", "Zn3": "8 Y (2 at 3.07, 4 at 3.09 and 2 at 3.11 Å)"}, "shortest_distances_of_other_pairs_Å": {"Zn–Zn": 3.45, "Au–Zn": 3.56}, "lowest_mixture_of_other_formulas": [{"formula": "YZn", "space_group": "Pm-3m", "share_of_atoms": 0.5, "formation_energy_eV_per_atom": -0.385, "structure_is_from": "the Materials Project"}, {"formula": "Y2Au", "space_group": "Pnma", "share_of_atoms": 0.25, "formation_energy_eV_per_atom": -0.709, "structure_is_from": "the Materials Project"}, {"formula": "YZn2", "space_group": "Imma", "share_of_atoms": 0.25, "formation_energy_eV_per_atom": -0.453, "structure_is_by_analogy": true}], "energy_above_that_mixture_meV_per_atom": 6}, "structure": {"cell": {"a": 5.052, "b": 15.144, "c": 7.119}, "sites": [["Y", "4k", 0, 0, 0.2494], ["Y", "8n", 0, 0.3337, 0.2507], ["Au", "2b", 0.5, 0, 0], ["Zn", "2c", 0.5, 0, 0.5], ["Zn", "4i", 0, 0.1723, 0], ["Zn", "4j", 0, 0.1679, 0.5]], "relaxed_in": "r²SCAN", "before_relaxation": {"source": "a calculated one from the Alexandria database", "space_group": "Cmmm", "cell": {"a": 5.07, "b": 15.215, "c": 7.172}, "sites": [["Y", "4k", 0, 0, 0.2505], ["Y", "8n", 0, 0.3332, 0.2518], ["Au", "2b", 0.5, 0, 0], ["Zn", "2c", 0.5, 0, 0.5], ["Zn", "4i", 0, 0.1719, 0], ["Zn", "4j", 0, 0.1677, 0.5]]}}, "notes_on_the_results": {"notes": ["The relaxed crystal is itself among the listed phases, one from Alexandria.", "No lower state came from starting with parallel or opposed spins."]}, "run_times": {"relaxation_and_ground_state": ["The learned potential PET-MAD, first guess at the structure, which DFT may not use (12 atoms): 12 s on 4 vCPUs (AMD EPYC).", "r²SCAN single point, 11 runs (12 atoms): from 16 s (144 k-points, light settings) to 43 s (144 k-points, spin-polarised, light settings) on 4 vCPUs (AMD EPYC), summing to 5.2 min.", "r²SCAN single point, 5 runs: from 10 s (12 atoms, 320 k-points) to 24 s (24 atoms, 72 k-points, spin-polarised, light settings) on 16 vCPUs (AMD EPYC), summing to 88 s.", "r²SCAN relaxation (12 atoms, 144 k-points, 4 steps): 14 s on 16 vCPUs (AMD EPYC).", "r²SCAN single point with band energies (12 atoms, 160 k-points, bands at 152 k-points): 15 s on 16 vCPUs (AMD EPYC).", "r²SCAN single point with density of states (12 atoms, 72 k-points, 576-point k-mesh for the density of states): 12 s on 16 vCPUs (AMD EPYC).", "r²SCAN+SOC single point with density of states (12 atoms, 72 k-points, 576-point k-mesh for the density of states): 29 s on 16 vCPUs (AMD EPYC).", "Together these used 64 vCPU-minutes."]}}